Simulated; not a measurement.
{"conductor": "Ta (bcc)", "boundary": "Σ31 (651)[-111] symmetric tilt boundary", "disorientation_deg": 17.9, "series": ["The resistance of grain boundaries in Ta (bcc): symmetric tilt about [-111]", "The resistance of the Σ31 (651)[-111] symmetric tilt boundary in cubic conductors"], "method": "Landauer transmission at zero bias between two semi-infinite perfect crystals, from plane-wave PAW DFT in our DFT code, in r²SCAN, PBEsol, LAK (the meta-GGA of Lebeda, Aschebrock and Kümmel) and PBEsol+SOC (with spin–orbit coupling), all on one structure. The junction's potential comes from a slab of 131 atoms, with about 15 Å or more of each crystal, k-points that span 38 Å or more, a Gaussian smearing of 0.1 eV and no search for lower electronic states. Each crystal's potential comes from a bulk run of its own. The plane waves fade out smoothly around 330 eV in r²SCAN, 300 eV in PBEsol, 570 eV in LAK and 300 eV in PBEsol+SOC. The conductance per area, G, is averaged over the electrons' energies at 300 K, with the atoms at rest, and is summed over 398 inequivalent k-points in r²SCAN, which the program refined. With G₁ and G₂ the perfect crystals' ballistic conductances, the specific resistance is 1/G − (1/G₁ + 1/G₂)/2, a formula that takes the arriving electrons' directions to be randomised. 1 fΩ m² is 10⁻¹⁵ Ω m². In r²SCAN, PBEsol, LAK and PBEsol+SOC we left out the program's second self-consistent run, at 300 K and on refined k-points.", "structure_found_by": "The clean boundary is flat, ordered and at 0 K. 5,084 trials on interatomic potentials, ranked by the learned potential PET-MAD, proposed its forms. r²SCAN relaxed the best in a periodic bicrystal, whose boundaries are about 13 Å apart, and this is the lowest that ended soundly, or the simplest that ties with it. It was then set between two perfect crystals at r²SCAN's lattice, which were held at the offset of that bicrystal's grains, and r²SCAN relaxed the 25 Å between them again, in a slab with about 7 Å or more of each.", "tests": "On 15 ordered grain boundaries in 11 conductors, 25 Å of each crystal in the slab changed the resistance by at most 0.5%. Relaxing a region about 10 Å thicker around each of those boundaries changed its resistance by at most 2%. As a second code, SIESTA with TBtrans repeated 200 of our smaller ordered boundaries in PBEsol, on the same structures and by the same formula. Of those, 95 had a guest, and 183 were drawn at random. It gave no result on 2 more. Our DFT code's whole resistance differed from SIESTA's by a median 1.3%, and by at most 20%.", "lab_check": "This method missed its lab check. As a share of what measured polycrystals show for each boundary crossed, which is itself uncertain by up to twofold, the median resistance of clean coincidence boundaries was about 90% in Al, 20% in Cu and 20% in Ni. Against less certain measurements it was about 50% in Au and 80% in Mo. Aluminium's coherent twin resisted 9 times as much as in its one measurement, in each of two programs. Earlier studies by this method missed too, as real boundaries in bulk metals resisted more than the calculated ones.", "doubts": ["Some of these results are doubtful; see the notes after them."], "results": {"r²SCAN": {"specific_resistance_fOhm_m2": 0.526, "conductance_per_fOhm_m2": 0.9018, "perfect_crystal's_ballistic_conductance_per_fOhm_m2": 1.72, "percent_of_channels_reflected": 47.4, "program's_estimate_of_the_k_sum's_error_in_the_conductance_percent": 0.8}, "PBEsol": {"specific_resistance_fOhm_m2": 0.494, "conductance_per_fOhm_m2": 0.9419, "perfect_crystal's_ballistic_conductance_per_fOhm_m2": 1.76, "percent_of_channels_reflected": 46.5, "program's_estimate_of_the_k_sum's_error_in_the_conductance_percent": 0.9}, "LAK": {"specific_resistance_fOhm_m2": 0.571, "conductance_per_fOhm_m2": 0.8451, "perfect_crystal's_ballistic_conductance_per_fOhm_m2": 1.63, "percent_of_channels_reflected": 48.2, "program's_estimate_of_the_k_sum's_error_in_the_conductance_percent": 0.8}, "PBEsol+SOC": {"specific_resistance_fOhm_m2": 0.505, "conductance_per_fOhm_m2": 0.9294, "perfect_crystal's_ballistic_conductance_per_fOhm_m2": 1.75, "percent_of_channels_reflected": 46.9, "program's_estimate_of_the_k_sum's_error_in_the_conductance_percent": 0.9}}, "range_across_methods_as_percent_of_their_mean": 14.7, "resistivity_that_one_such_boundary_across_a_line_every_10_nm_would_add_uOhm_cm": {"r²SCAN": 5.26, "PBEsol": 4.94, "LAK": 5.71, "PBEsol+SOC": 5.05}, "copper_calculated_likewise": {"boundary": "Σ5 (210)[001] symmetric tilt boundary", "specific_resistance_fOhm_m2": {"r²SCAN": 0.142, "PBEsol": 0.14, "LAK": 0.146}, "this_boundary's_over_that": {"r²SCAN": 3.7, "PBEsol": 3.5, "LAK": 3.9}}, "the_boundary": {"about": "In r²SCAN, for the clean boundary in the periodic bicrystal. A bond joins atoms within 3.99 Å. An atom is disturbed if its neighbours lie, as a root mean square, over a tenth of the shortest bond from their places in either grain. The grains are distorted even in their middles, so the bicrystal's two boundaries interact. ", "lattice_constants_A": [3.305, 3.305, 3.305], "energy_J_m2": 1.077, "excess_volume_A3_per_A2": 0.08, "repeat's_area_A2": 43.0, "the_boundary's_plane_is": "no mirror or glide plane", "disturbed_atoms_per_nm2": 34.9, "net_bonds_missing_per_nm2": 2.3, "shortest_distances_A": {"bicrystal": {"Ta–Ta": 2.61}, "bulk": {"Ta–Ta": 2.86}}}, "its_electrons": {"method": "r²SCAN", "percent_reflected_at_0.15_eV_below_the_Fermi_level_at_it_and_0.15_eV_above": [48, 47, 47], "least_and_most_Bader_charge_e": {"between_the_crystals": {"Ta": [-0.15, 0.1]}, "in_the_lower_crystal": {"Ta": -0.01}}}, "structure": {"repeat_in_the_plane_A": [[2.8621, 0.0, 0.0], [-0.954, 15.0239, 0.0]], "lower_crystal": {"fills_the_heights_below_A": 0.801, "vectors_A": [[2.8621, 0.0, 0.0], [-0.954, 15.0239, 0.0], [-0.954, 2.6655, 0.4197]], "atoms_A": [["Ta", 0.737, 1.03, 6.887]]}, "atoms_between_A": [["Ta", -0.221, 8.768, 1.028], ["Ta", 1.685, 11.428, 1.439], ["Ta", 0.727, 14.105, 1.835], ["Ta", 0.742, 1.766, 2.254], ["Ta", -0.203, 4.438, 2.694], ["Ta", 1.703, 7.078, 3.15], ["Ta", 0.726, 9.708, 3.569], ["Ta", -0.232, 12.371, 3.926], ["Ta", 2.651, 0.055, 4.304], ["Ta", 1.71, 2.756, 4.767], ["Ta", 0.751, 5.418, 5.257], ["Ta", -0.209, 8.022, 5.743], ["Ta", 1.687, 10.639, 6.085], ["Ta", 0.744, 13.321, 6.369], ["Ta", 0.763, 1.028, 6.763], ["Ta", -0.221, 3.74, 7.304], ["Ta", 1.693, 6.388, 7.886], ["Ta", 0.756, 8.955, 8.345], ["Ta", -0.16, 11.595, 8.535], ["Ta", 1.743, 14.311, 8.749], ["Ta", 1.722, 2.009, 9.251], ["Ta", 0.583, 4.597, 9.843], ["Ta", -0.216, 7.348, 10.626], ["Ta", 1.796, 10.045, 10.832], ["Ta", 0.858, 12.672, 10.895], ["Ta", 0.942, 0.335, 11.143], ["Ta", 2.449, 2.612, 12.123], ["Ta", 1.334, 5.287, 12.241], ["Ta", 1.758, 14.117, 13.179], ["Ta", -0.018, 11.403, 13.221], ["Ta", 0.96, 8.745, 13.263], ["Ta", 2.323, 6.475, 14.326], ["Ta", 0.361, 3.79, 14.542], ["Ta", 1.213, 1.106, 14.694], ["Ta", 0.965, 13.151, 15.456], ["Ta", 1.969, 10.492, 15.686], ["Ta", 0.291, 8.012, 16.304], ["Ta", 1.234, 5.313, 16.737], ["Ta", 2.174, 2.64, 16.958], ["Ta", -0.755, 15.016, 17.357], ["Ta", 0.113, 12.306, 17.862], ["Ta", 1.163, 9.664, 18.32], ["Ta", 2.16, 6.991, 18.812], ["Ta", 0.241, 4.297, 19.161], ["Ta", 1.166, 1.636, 19.482], ["Ta", 1.15, 14.035, 19.918], ["Ta", 2.107, 11.367, 20.377], ["Ta", 0.226, 8.692, 20.851], ["Ta", 1.173, 6.004, 21.275], ["Ta", 2.122, 3.323, 21.638], ["Ta", 0.215, 0.673, 22.042], ["Ta", 0.213, 13.052, 22.472], ["Ta", 1.164, 10.387, 22.917], ["Ta", 2.127, 7.712, 23.352], ["Ta", 0.212, 5.029, 23.761], ["Ta", 1.167, 2.362, 24.16], ["Ta", 1.167, 14.727, 24.578], ["Ta", -0.731, 12.07, 25.0], ["Ta", 0.214, 9.398, 25.439]], "upper_crystal": {"fills_the_heights_above_A": 25.641, "vectors_A": [[-2.8621, 0.0, 0.0], [0.954, -15.0239, 0.0], [0.954, -2.6655, 0.4197]], "atoms_A": [["Ta", 1.171, 13.994, 19.975]]}}, "notes_on_the_results": {"doubts": ["The bicrystal in which it was searched was distorted even in its grains' middles, so thicker grains may have another form."]}, "run_times": ["r²SCAN relaxation between two leads, in our DFT code (93 atoms): 735 s on 32 vCPUs (AMD EPYC 9755).", "r²SCAN transmission in our DFT code (131 atoms): 2,050 s on 32 vCPUs (AMD EPYC).", "PBEsol transmission in our DFT code (131 atoms): 5,395 s on 32 vCPUs (Intel Xeon).", "LAK transmission in our DFT code (131 atoms): 4,085 s on 32 vCPUs (Intel Xeon).", "PBEsol+SOC transmission in our DFT code (131 atoms): 1,032 s on one H100."]}